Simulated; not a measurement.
{"series": "A free film of a compound in the phase tetragonal (P4₂/nmc) with (100) faces, 8 layers of cations thick, at -3% biaxial strain, bare", "what_changes": "the compound", "about": "These values are gathered from the members' own records, and the series may have further members that aren't given here. A pair of members is compared in the methods that have both. The methods disagree on it if two put it in opposite orders, each by more than any stated margin, and it's otherwise too close to tell if one is within that margin. Signs are counted likewise. A percentage is null where the mean size is within the margin. Agreement between methods doesn't show that they're right.", "quantities": [{"quantity": "the film's energy over the compound's usual crystal, in meV per cation", "methods_and_checks": ["Single points, in VASP unless another code is named, on r²SCAN+rVV10 structures that the learned potential PET-MAD searched, at 0 K with static nuclei. One-shot HSE06 is HSE06's energy and levels on r²SCAN+rVV10's orbitals, without self-consistency. r²SCAN+rVV10's bare surface energies, as means over Wulff shapes, against 17 measured on oxides, nearly all by calorimetry on powders: 28% off on average (our mark is 25%), and 7 are too large in size; the changes between them are 79% off (mark 50%), and 37 of 49 go the right way. This missed our marks. The measurements disagree too: monoclinic ZrO2 has 3.45 J/m² by its heat of solution (Radha et al., 2009), and 1.93 by that of adsorbing water (Drazin and Castro, 2015). r²SCAN+rVV10's shifts of the outer atoms, against 18 from diffraction on TiO2, Al2O3, MgO and ZnO: 64% off on average (our mark is 40%), and 12 are too large in size; 16 of 18 have the right sign. This missed our marks. A search with twice the effort, from another seed, found a lower form, by over 0.02 J/m², in 0 of 40 bare films that keep their phase. The largest gain was 0.00 J/m², or 0% of their mean surface energy. The records give the forms so found, but a film with no such start may have missed as much."], "members": [{"member": "HfO2", "note": "It has left its phase, as it was cut.", "r²SCAN+rVV10": 606.5, "r²SCAN": 538.0, "PBEsol": 512.1, "LDA": 581.4, "one-shot HSE06": 495.1, "HSE06": 493.2}, {"member": "ZrO2", "note": "It has left its phase, as it was cut.", "r²SCAN+rVV10": 546.0, "r²SCAN": 488.6, "PBEsol": 463.4, "LDA": 519.6, "one-shot HSE06": 460.0, "HSE06": 459.2}, {"member": "Hf0.5Zr0.5O2", "note": "It has left its phase, as it was cut.", "r²SCAN+rVV10": 574.6, "r²SCAN": 509.0, "PBEsol": 488.0, "LDA": 555.1, "one-shot HSE06": 472.7, "HSE06": 471.2}], "agreement": {"margin": 3.0, "all methods": {"on_each_member's_sign": {"agree": 3, "disagree": 0}, "on_each_pair's_order": {"agree": 3, "disagree": 0}}, "r²SCAN against r²SCAN+rVV10": {"on_each_member's_sign": {"agree": 3, "disagree": 0}, "on_each_pair's_order": {"agree": 3, "disagree": 0}, "mean_difference": -63.8, "mean_absolute_difference_as_percent_of_the_mean_size": 11.1, "mean_absolute_difference_in_changes_between_members_as_percent_of_their_mean_size": 18.3}, "PBEsol against r²SCAN+rVV10": {"on_each_member's_sign": {"agree": 3, "disagree": 0}, "on_each_pair's_order": {"agree": 3, "disagree": 0}, "mean_difference": -87.9, "mean_absolute_difference_as_percent_of_the_mean_size": 15.3, "mean_absolute_difference_in_changes_between_members_as_percent_of_their_mean_size": 19.5}, "LDA against r²SCAN+rVV10": {"on_each_member's_sign": {"agree": 3, "disagree": 0}, "on_each_pair's_order": {"agree": 3, "disagree": 0}, "mean_difference": -23.7, "mean_absolute_difference_as_percent_of_the_mean_size": 4.1, "mean_absolute_difference_in_changes_between_members_as_percent_of_their_mean_size": 11.4}, "one-shot HSE06 against r²SCAN+rVV10": {"on_each_member's_sign": {"agree": 3, "disagree": 0}, "on_each_pair's_order": {"agree": 3, "disagree": 0}, "mean_difference": -99.8, "mean_absolute_difference_as_percent_of_the_mean_size": 17.3, "mean_absolute_difference_in_changes_between_members_as_percent_of_their_mean_size": 42.0}, "HSE06 against r²SCAN+rVV10": {"on_each_member's_sign": {"agree": 3, "disagree": 0}, "on_each_pair's_order": {"agree": 3, "disagree": 0}, "mean_difference": -101.0, "mean_absolute_difference_as_percent_of_the_mean_size": 17.6, "mean_absolute_difference_in_changes_between_members_as_percent_of_their_mean_size": 43.8}}}, {"quantity": "the film's gap, in eV", "methods_and_checks": ["Single points, in VASP unless another code is named, on r²SCAN+rVV10 structures that the learned potential PET-MAD searched, at 0 K with static nuclei. One-shot HSE06 is HSE06's energy and levels on r²SCAN+rVV10's orbitals, without self-consistency. The crystals' ionisation energies in HSE06, one-shot or self-consistent, against 9 from photoemission on oxides and GaN: 7% off on average (our mark is 10%), and 3 are too large in size; the changes between them are 71% off (mark 50%), and 24 of 27 go the right way. This missed our marks. A search with twice the effort, from another seed, found a lower form, by over 0.02 J/m², in 0 of 40 bare films that keep their phase. The largest gain was 0.00 J/m², or 0% of their mean surface energy. The records give the forms so found, but a film with no such start may have missed as much. One-shot gaps are wider than self-consistent ones by 10% in TiO2, 32% in CeO2, and within 5% of them in our other compounds that had both."], "members": [{"member": "HfO2", "note": "It has left its phase, as it was cut.", "r²SCAN+rVV10": 3.87, "one-shot HSE06": 4.95, "HSE06": 4.83}, {"member": "ZrO2", "note": "It has left its phase, as it was cut.", "r²SCAN+rVV10": 3.58, "one-shot HSE06": 4.81, "HSE06": 4.7}, {"member": "Hf0.5Zr0.5O2", "note": "It has left its phase, as it was cut.", "r²SCAN+rVV10": 3.7, "one-shot HSE06": 4.95, "HSE06": 4.84}], "agreement": {"margin": 0.05, "all methods": {"on_each_member's_sign": {"agree": 3, "disagree": 0}, "on_each_pair's_order": {"agree": 2, "disagree": 0, "too_close_to_tell": 1}}, "one-shot HSE06 against r²SCAN+rVV10": {"on_each_member's_sign": {"agree": 3, "disagree": 0}, "on_each_pair's_order": {"agree": 2, "disagree": 0, "too_close_to_tell": 1}, "mean_difference": 1.19, "mean_absolute_difference_as_percent_of_the_mean_size": 31.9, "mean_absolute_difference_in_changes_between_members_as_percent_of_their_mean_size": 58.6}, "HSE06 against r²SCAN+rVV10": {"on_each_member's_sign": {"agree": 3, "disagree": 0}, "on_each_pair's_order": {"agree": 2, "disagree": 0, "too_close_to_tell": 1}, "mean_difference": 1.07, "mean_absolute_difference_as_percent_of_the_mean_size": 28.9, "mean_absolute_difference_in_changes_between_members_as_percent_of_their_mean_size": 62.1}}}]}